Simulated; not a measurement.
{"fragment": "SiH3SiHSiH3", "formula": "Si3H7", "covered_by": "Mo*, 24 in the cell, or 17.7 a nm²", "face": "Mo₃Si(110)", "about": "Part of a network of reactions for the thermal atomic layer deposition of Mo3Si on itself. The slab was cut from the crystal at rev-vdW-DF2's lattice (a = 4.891 Å), and is 6.7 Å thick, with its lowest 44% of atoms held and Si outermost. In rev-vdW-DF2 it had the lowest surface energy of 15 endings of 5 low-index faces that aren't polar, each in its smallest cell, at chemical potentials midway between those of the film's equilibria with its two neighbouring solids. In rev-vdW-DF2's tests of this slab with Cl, CO and an adatom, a finer k-mesh than the energies' moved an energy of adsorption by up to 0.008 eV (0.5%), a wider cell (where the site was the same) by 0.005 eV (0.3%), and more held layers by 0.05 eV (3.1%), where the percentages are of those energies' mean size.", "method": "Plane-wave PAW DFT in our DFT code. rev-vdW-DF2 made the structures and vibrations, from starts that learned potentials proposed, and r²SCAN+rVV10, optB88-vdW and RPBE are single points on those structures. optB88-vdW is close kin to rev-vdW-DF2, so their agreement shows little. RPBE has no dispersion, so it binds large fragments too weakly, to the slab and to each other. A star marks what is adsorbed. Energies are electronic, with no zero-point energy unless they say so. PET-MAD ran with D3 dispersion. The slab is Mo48Si24, with its lowest 32 atoms held, in a cell of 1.35 nm² by 25 Å, with a dipole correction. Its k-mesh is 2×2 shifted for structures and 3×3 shifted for energies, which are extrapolated from a Gaussian smearing of 0.2 eV. Each energy had a search for lower electronic states. rev-vdW-DF2's also tested for a magnet, and the other methods have spin only where it found one. In a bond or a structure the slab's atoms are marked (s) and the layer's (l), and z is from the slab's highest atom under the layer alone. Atoms count as bonded within 1.22 times the sum of their covalent radii plus 0.1 Å, and hollows of different stacking aren't told apart. The layer serves as the surface. Its atoms stay near their places in the lowest arrangement found in which all touch the slab, and none of the slab's moves by over about 1.8 Å. Each energy is taken against that layer alone. Whatever the equation names is added to the whole layer. Whether such a layer would form, or last at a process's temperature, isn't tested here.", "the_layer_alone_in_rev-vdW-DF2": {"copies_by_their_bonds": {"Mo to 3 Mo and 3 Si": 8, "Mo to 2 Mo and 2 Si": 8, "Mo to 1 Si": 8}, "contacts_of_bonding_length_between_copies": {"Mo–Mo": 80}}, "known_errors": ["Against 9 binding energies of H, O and small molecules on Ru, Rh and Ir, derived from measurements, the mean absolute error was 0.33 eV (29% of the mean size) in rev-vdW-DF2, 0.49 (43%) in r²SCAN+rVV10, 0.33 (29%) in optB88-vdW and 0.29 (25%) in RPBE. In rev-vdW-DF2, all of them were too strong. RPBE's error is mostly that of NH₃ and two alkanes, which it binds too weakly or not at all. In rev-vdW-DF2, 7 differences between them of over 0.2 eV (0.61 on average) were 25% off, and 100% had the right sign. So rev-vdW-DF2 missed our pass mark (0.2 eV and 25%, with differences under 50% off and 85% right in sign). Trends between faces are barely tested. No measured case had a halogen, a precursor or a large ligand, or was on Mo or a compound.", "That check is of clean faces. Among spectators only two values were checked, water's binding among O on Ru and CO's barrier to burning among O on Rh (with 0.44 of a layer, against the measured 0.5), and the mean absolute error was 0.18 eV (20% of the mean size) in rev-vdW-DF2, 0.33 (37%) in r²SCAN+rVV10, 0.18 (21%) in optB88-vdW and 0.27 (30%) in RPBE. These are too few for a pass.", "A lower arrangement may exist. A fragment that is no step's reactant has seldom had such a start.", "Of 161 random states and tops on covered faces, a search twice as long from another seed found one lower by over 0.1 eV for 29 (18%), by 1.12 eV at most, and only a higher one for 25. It found one for 1 of the 2 that had none.", "In 14 random cases with no spin in the narrower cells, VASP's r²SCAN+rVV10 gave the saddles' heights over their two ends within 0.008 eV of this program's on average (1.0% of their mean size), and 0.04 eV at worst."], "search": "The learned potential PET-MAD relaxed 112 starts. Another learned potential relaxed the lowest again, with more starts. DFT relaxed 2 of the proposed structures.", "outcome": "No minimum was found in which it and the layer both stay whole. In rev-vdW-DF2 the lowest of the starts that broke gave SiHSiSiH* + 5 H*.", "run_times": ["a search for a fragment's layers with the learned potential PET-MAD (100 atoms): 3,486 s on 16 vCPUs (AMD EPYC).", "anneals by molecular dynamics, and relaxations with a learned potential, and not DFT (96 atoms): 92 s on one shared H100.", "relaxations with a learned potential, and not DFT, 2 runs (96 to 106 atoms): 1 to 36 s each on one shared H100.", "rev-vdW-DF2 relaxation of a slab in our DFT code, 6 runs (96 to 106 atoms): 214 to 497 s each on 16 vCPUs (AMD EPYC, Intel Xeon).", "rev-vdW-DF2 single point on a slab in our DFT code, with a search for lower electronic states, 3 runs (96 atoms): 31 to 712 s each on 16 vCPUs (AMD EPYC, Intel Xeon).", "a search for a fragment's poses with the learned potential PET-MAD (106 atoms): 937 s on 16 vCPUs (Intel Xeon).", "r²SCAN+rVV10 single point on a slab in our DFT code, with a search for lower electronic states (96 atoms): 244 s on 16 vCPUs (AMD EPYC).", "optB88-vdW single point on a slab in our DFT code, with a search for lower electronic states (96 atoms): 159 s on 16 vCPUs (Intel Xeon).", "RPBE single point on a slab in our DFT code, with a search for lower electronic states (96 atoms): 129 s on 16 vCPUs (Intel Xeon)."]}